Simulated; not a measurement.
{"formula": "Sc3Ga2Al4", "space_group": "C2/m", "property": "relaxed structure and formation energy", "method": {"name": "r²SCAN", "program": "dft", "known_error": "On alloys and other crystals with few anions or none in our tests, it missed measured formation enthalpies by 0.05 eV per atom and volumes by 1.5% on average. Its competing phases and elements may have used any of our builds. Put on one zero, their energies agreed within 0.13 meV per atom in nine of ten, but about one magnetic run in fifty ended in another state."}, "notes": ["A learned potential took the relaxation's first steps, and DFT finished it. No distortion of lower symmetry was looked for, except any that an order of spins or orbitals brings, so the crystal may be unstable against one.", "The hull is built from a list of measured and predicted phases of these elements, in the same method. Most of those were relaxed by a learned potential and then loosely by DFT, which in a few left the potential's cell as it was.", "In our tests the cohesive energies of 22 transition metals missed by 0.4 eV per atom on average, and a compound carries its elements' errors in proportion.", "The states at the Fermi level are averaged over about 0.1 eV.", "A label such as Sc1 counts that element's sites, in the structure's order.", "The formation energy is relative to hcp Sc (ferromagnetic in r²SCAN, unlike the real metal; the moments lower that metal by about 40 meV per Sc atom), α-Ga and fcc Al.", "Our list of phases has no other structure of this formula, so none was compared."], "values": {"formation_energy_eV_per_atom": -0.549, "energy_above_hull_meV_per_atom": 33, "cohesive_energy_eV_per_atom": 4.12, "band_gap_eV": 0.0, "states_at_fermi_level_per_eV_per_atom": 0.38, "unenhanced_sommerfeld_coefficient_mJ_per_K2_per_mol_of_atoms": 0.88, "density_g_per_cm3": 3.94, "volume_Å3_per_atom": 17.9, "magnetic_order": "none", "dimensions_of_bonding": 3, "is_polar": false, "nearest_neighbours_Å": {"Ga–Al": 2.53, "Sc–Al": 2.96, "Sc–Ga": 2.97}, "neighbours": {"Sc1": "8 Al (2 at 2.96, 2 at 2.99 and 4 at 3.02 Å), 4 Ga at 3.01 Å and 2 Sc at 3.22 Å", "Sc2": "4 Ga (1 at 2.97, 2 at 2.99 and 1 at 3.03 Å), 8 Al at 2.98 to 3.06 Å and 2 Sc at 3.22 Å", "Ga": "5 Al (3 at 2.53 and 2 at 3.28 Å) and 6 Sc at 2.97 to 3.03 Å", "Al1": "3 Ga (2 at 2.53 and 1 at 3.28 Å), 2 Al at 2.55 and 3.10 Å and 6 Sc at 2.96 to 3.03 Å", "Al2": "2 Ga at 2.53 and 3.28 Å, 3 Al (2 at 2.55 and 1 at 3.10 Å) and 6 Sc at 2.98 to 3.06 Å"}, "lowest_mixture_of_other_formulas": [{"formula": "Sc2Ga2Al", "space_group": "P4/mbm", "share_of_atoms": 0.556, "formation_energy_eV_per_atom": -0.663, "structure_is_from": "Alexandria"}, {"formula": "ScAl3", "space_group": "Pm-3m", "share_of_atoms": 0.444, "formation_energy_eV_per_atom": -0.481, "structure_is_from": "the Materials Project"}], "energy_above_that_mixture_meV_per_atom": 33}, "structure": {"cell": {"a": 9.972, "b": 4.388, "c": 8.258, "beta": 116.9}, "sites": [["Sc", "2a", 0, 0, 0], ["Sc", "4i", 0.3321, 0, 0.3354], ["Ga", "4i", 0.3882, 0, 0.721], ["Al", "4i", 0.0489, 0, 0.3813], ["Al", "4i", 0.2731, 0, 0.9381]], "relaxed_in": "r²SCAN", "before_relaxation": {"source": "a calculated one from the Alexandria database", "space_group": "C2/m", "cell": {"a": 9.993, "b": 4.438, "c": 8.295, "beta": 117.5}, "sites": [["Sc", "2a", 0, 0, 0], ["Sc", "4i", 0.3321, 0, 0.3351], ["Ga", "4i", 0.3878, 0, 0.7204], ["Al", "4i", 0.0493, 0, 0.3817], ["Al", "4i", 0.2729, 0, 0.939]]}}, "notes_on_the_results": {"notes": ["The relaxed crystal is itself among the listed phases, one from Alexandria.", "No lower state came from starting with parallel spins."]}, "run_times": {"relaxation_and_ground_state": ["The learned potential PET-MAD, first guess at the structure, which DFT may not use (9 atoms): 9 s on 4 vCPUs (Intel Xeon).", "r²SCAN single point, 2 runs (9 atoms): 11 s (60 k-points, spin-polarised) and 11 s (240 k-points, light settings) on 4 vCPUs (AMD EPYC).", "r²SCAN single point, 3 runs (9 atoms): from 7 s (240 k-points, spin-polarised, light settings) to 9 s (576 k-points) on 16 vCPUs (AMD EPYC), summing to 25 s.", "r²SCAN relaxation, 2 runs (9 atoms): 9 s (240 k-points, 6 steps) and 13 s (576 k-points, 4 steps) on 16 vCPUs (AMD EPYC).", "r²SCAN single point with band energies (9 atoms, 288 k-points, bands at 414 k-points): 13 s on 16 vCPUs (AMD EPYC).", "Together these used 18 vCPU-minutes."]}}